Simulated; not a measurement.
{"formula": "Fe2MnGa", "space_group": "F-43m", "property": "magnetic moments under pressure", "method": {"name": "r²SCAN, from cells of slightly less and more volume with the shape and atoms relaxed, at 0 K", "program": "dft", "known_error": "In our tests of r²SCAN on three strongly magnetic metals, the net moment's fall with pressure was within 12% of the measured one in two of them, but three times too small in YFe₂, and in 29 crystals whose d ln m/d ln V was 1 or more, another meta-GGA found no magnetic order in half, and typically differed by a factor of two in the rest."}, "notes": ["The remaining notes are on the crystal's structure and ground state.", "r²SCAN puts the magnetic metals Cr, Fe and Co too low in energy beside many of their compounds, so one that has been made can seem unstable, most of all where that element is among its competing phases.", "r²SCAN can give a metal moments that are too large, or that the real one lacks, and can choose the wrong order."], "values": {"log_moment_slope_with_log_volume": 0.57, "hydrostatic_bulk_modulus_GPa": 152}, "structure": {"cell": {"a": 5.855}, "sites": [["Fe", "4a", 0, 0, 0], ["Fe", "4c", 0.25, 0.25, 0.25], ["Mn", "4b", 0.5, 0.5, 0.5], ["Ga", "4d", 0.75, 0.75, 0.75]], "relaxed_in": "r²SCAN", "starting_structure": "a calculated one from the Alexandria database"}, "ground_state": {"method": "r²SCAN", "program": "dft", "energy_above_hull_meV_per_atom": 31, "magnetic_order": "ferromagnetic"}, "notes_on_the_results": {"notes": ["With 2% less and more volume (steps of 0.02 in ln V), and the shape and atoms relaxed, in the same magnetic order, the pressure changes by +3.22 and −2.85 GPa, which is a bulk modulus of 152 GPa.", "The integral of the spin density's size, which is 2.28 μB per atom, changes by −1.09% when squeezed and by +1.19% when stretched, so d ln m/d ln V is 0.57. The net moment changes by −0.069 and +0.080 μB per formula unit."]}, "run_times": {"this_property": ["r²SCAN relaxation in a fixed cell, 3 runs (4 atoms, 16×16×16 k-mesh, spin-polarised, 1 step): 8 to 11 s each on 16 vCPUs, summing to 27 s."]}}